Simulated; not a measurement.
{"formula": "BaAl2Sb2O7", "space_group": "R32", "property": "point defect", "of": {"defect": "interstitial H"}, "method": {"name": "HSE06 supercell at one k-point, with the atoms held where r²SCAN left them after a search in PBEsol, and corrected for its size", "program": "VASP 6.6.1, with our DFT code for the band gap and the permittivities, and pydefect 0.10.1 for the correction", "known_error": "Hydrogen's levels were 0.09 eV from measured ones on average in eight semiconductors, though in wide gaps it came out deep where a shallow state is also seen."}, "notes": ["Charges from +1 to −1 were calculated, in a supercell of 48 atoms whose images lie 10.2 Å apart. There, at one mean-value k-point, away from Γ, VASP relaxed twelve defect structures with PBEsol, and then, with r²SCAN, the best at each charge that the defect held. A relaxation stops, often at its first step in the second functional, once it is predicted to gain under 4 meV more in the first or 8 meV in the second, and that gain is counted. One that runs out of steps may have up to 50 meV left. The size correction (after Kumagai and Oba) uses a static permittivity of 6.3 to 9.1 by axis.", "VASP then ran HSE06 on three of the defect's structures and on the perfect cell, with the atoms held. Those are the states that were stable in r²SCAN or might become so, and the hybrid hasn't tested any other charge. The valence-band top is the perfect cell's highest level, moved by r²SCAN's step from its k-point to the true top, and the gap of 4.4 eV is HSE06's by our DFT code. These values leave out spin–orbit coupling, which hardly changes the ground state's gap.", "Only its likeliest places were calculated, so a lower one may have been missed. Only the nearest neighbours are listed, so longer bonds may be left out.", "The remaining notes are on the crystal's structure and ground state.", "The gap in r²SCAN is typically 20 to 30% too narrow, by our tests."], "caution": "Some of these results are doubtful; see the notes after them.", "structure": {"cell": {"a": 5.461, "c": 24.014}, "sites": [["Ba", "3a", 0, 0, 0], ["Al", "6c", 0, 0, 0.4286], ["Sb", "6c", 0, 0, 0.2205], ["O", "3b", 0, 0, 0.5], ["O", "18f", -0.0001, 0.5899, 0.0691]], "relaxed_in": "r²SCAN", "starting_structure": "a calculated one from the Materials Project"}, "values": {"host_band_gap_eV": 4.44, "stable_charges": [1, -1], "further_charges_may_be_stable": true, "transition_levels": [{"charges": "+1/-1", "above_valence_band_eV": 3.27, "below_conduction_band_eV": 1.17}]}, "ground_state": {"method": "r²SCAN", "program": "our DFT code", "energy_above_hull_meV_per_atom": 2, "magnetic_order": "none"}, "notes_on_the_results": {"notes": ["As the Fermi level rises through the gap, the defect's charge goes from +1 to −1. (+1/−1) lies 3.27 eV above the valence-band top and 1.17 eV below the conduction-band bottom. It takes more than one electron at once, but there the charge 0 lies 0.05 eV higher, so near that a negative U isn't shown.", "Counting from the valence-band top, the study from r²SCAN's energies, in the same gap, has (+1/−1) at 3.14 eV.", "At a charge of +1, it has 1 O at 1.04 Å. At a charge of −1, it has 2 Sb at 2.07 Å.", "HSE06 often makes so wide a gap too narrow, by a few tenths of an eV or, in the widest, by over 2 eV, so levels may lie further from one edge or both than is given, and one just inside the true gap may be missed."]}, "run_times": {"this_property": ["Our DFT code, r²SCAN single point (12 atoms, 49 k-points): 8 s on 4 vCPUs (AMD EPYC).", "Our DFT code, HSE06 single point with band energies (12 atoms, 36 k-points, bands at 2 k-points): 34 s on 16 vCPUs (AMD EPYC).", "Our DFT code, r²SCAN single point with band energies (12 atoms, 108 k-points, bands at 4 k-points): 12 s on 4 vCPUs (AMD EPYC).", "Our DFT code, r²SCAN DFPT Γ-point phonons, permittivity and Born charges with their ground state (12 atoms, 49 k-points, further k-points of its own for the field's response): 14 s on 16 vCPUs (AMD EPYC).", "pydefect, finite-size charge corrections, 14 runs: 2 to 4 s each on 4 vCPUs, summing to 34 s.", "Its runs, timed or not, include those on the perfect crystal, and the semilocal search for the defect's structures."]}}